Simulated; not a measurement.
{"material": "amorphous SiO₂/largely crystalline HfO₂ with an oxide layer of 50% Mg and 50% Po, at 10.9×10¹⁴ cations/cm²", "family": "thinner and thicker dipole layers between amorphous silica and largely crystalline hafnia", "design": {"dopant": "Mg", "codopant": "Po", "share": 50, "cations": 12}, "added_cations_1e14_per_cm2": {"Mg": 5.44, "Po": 5.44}, "method": "Learned potentials made this structure. NEP89 quenched the two films, and PET-MAD relaxed them, and then, with every mass set to 25 u, melted the middle of the stack at 5000 K, held it at 3200 K for 4.5 ps, cooled it to 1400 K in 9 ps and then to 100 K, and relaxed it. r²SCAN at 500 eV (PAW, Γ point, dipole correction) then relaxed it for up to 12 steps, towards 0.12 eV/Å. Atoms tagged 0 stayed where the potentials put them, and those tagged 2 moved as one body. The undoped stacks' and crystalline oxides' values were calculated beforehand in the DFT code, with the same PAW files. A threshold shift is the vacuum step of a blank, which is the same stack with a layer of HfO₂, less this stack's. The blank's layer has as many cations as this one. What HSE06 adds to the blank is taken from a blank with eight. No cell was tested for whether bonds still join the silica to the hafnia.", "check_against_measurements": "At this dose the method failed its check. With La, Al and Y, mean shifts from the blank were 0.37 V off, where predicting no shift gives 0.29, though the three came out in the measured order. From the stack with no layer, which wasn't the check's zero, they were 0.20 V off. The measured values were interpolated or scaled from other doses, and the other elements and quantities are unchecked at this one. Measured with Mg alone, in other stacks: −0.2 V (Ritzenthaler et al., ICICDT 2015) and −0.5 V (Sato et al., VLSI Symposium 2008), both at unknown doses. No measured shift was compared for Po.", "limits": "There is no silicon channel, gate metal or fixed charge, and the layer was put at the interface by hand. The potentials have no explicit long-range electrostatics. PET-MAD's energies favour large dipoles more than r²SCAN's do, so it probably exaggerates differences between layers. The slab's free faces can set its gap. The melt's height is fixed by an assumed volume for each oxide, which the added thickness mostly repeats.", "note": "This is one small glass. Its step scatters from glass to glass by 0.6 to 1.2 V, depending on the layer, so only the mean of many is a prediction. A state's shares are as the DFT code divides it among the atoms, and another division would give other shares.", "zero_of_the_shifts": "The blank only adds HfO₂ to HfO₂, which should shift nothing, yet its vacuum step lies 0.41 ± 0.05 V from that of the stack with no layer, for an unknown cause. So the zero of these shifts is unsure by about that much, and those from the blank were mostly more negative than the measured ones.", "threshold_shift_of_all_cells_V": {"mean": -0.661, "standard_error": 0.072, "cells": 127, "mean_from_the_stack_with_no_layer": -0.252}, "r2SCAN": {"vacuum_step_hafnia_less_silica_eV": -0.816, "slab_gap_eV": 2.992, "highest_filled_state_shares": {"O": 0.86, "Si": 0.0, "Hf": 0.03, "Mg": 0.01, "Po": 0.09}, "lowest_empty_state_shares": {"O": 0.47, "Si": 0.01, "Hf": 0.05, "Mg": 0.01, "Po": 0.46}, "threshold_shift_V": -0.583, "largest_force_left_eV_per_angstrom": 0.067, "dopants": {"Mg": {"effective_coordination_number": 4.84, "oxygen_bond_angstrom": 2.066, "share_of_its_oxygens_on_Si": 0.39, "share_of_its_oxygens_on_Hf": 0.52}, "Po": {"effective_coordination_number": 4.14, "oxygen_bond_angstrom": 2.105, "share_of_its_oxygens_on_Si": 0.17, "share_of_its_oxygens_on_Hf": 0.61}}, "Si_O_Si_bridges": 43, "oxygens_on_one_Si": 10, "O_O_bonds": 0}, "structure_from_the_learned_potentials": {"cell_angstrom": [10.5, 10.5, 30.0], "elements": "O Si O O O Si Si Si Si O O Si O O Si O O Si O O O Si O O O O O Si Si Si O O O O O Si O Si O Si O O O Si Si O O O Si Si O O Si O Si O O O O O O Si O O Si O O O O O O Si Hf O O Hf O Hf O Hf O O Hf O Hf O O O O O Hf Hf Hf O O Hf O O O Hf O Hf O Hf O O O O Hf Hf Hf Hf O Hf O O O Hf O O O O O Hf O Hf O O O O Hf O O O O Hf O O O O O Hf O O O Mg O Mg O Po Po Mg O O O O O Po O Mg O Po O O O Mg O O Mg O Po O O Po", "tags": "000101101000011110101101111000110100010111000001100111101000011001010111222211211122221111112221221122221111221112222112212122111112211121222211111111111111111111111111111111", "positions_angstrom": [[9.705, 2.914, 5.3], [5.353, 4.503, 6.71], [2.316, 9.972, 5.824], [6.084, 3.554, 10.625], [0.91, 6.389, 7.64], [8.951, 5.954, 11.862], [5.267, 6.296, 16.2], [0.956, 6.766, 6.041], [1.188, 7.016, 11.668], [6.154, 0.969, 7.906], [7.594, 1.298, 5.738], [10.492, 2.656, 8.45], [0.578, 3.699, 7.354], [7.577, 8.5, 10.14], [4.822, 2.579, 11.081], [1.314, 7.176, 10.051], [1.617, 10.227, 10.554], [9.18, 1.547, 6.076], [5.432, 9.971, 9.955], [6.654, 5.392, 6.331], [3.545, 3.56, 11.491], [1.279, 9.85, 12.106], [1.204, 1.643, 8.828], [10.184, 6.951, 12.371], [6.31, 10.065, 17.221], [4.98, 1.69, 12.382], [9.33, 4.422, 12.15], [7.882, 5.614, 7.336], [3.874, 9.891, 6.361], [2.011, 6.292, 8.826], [2.337, 4.142, 14.746], [6.397, 6.164, 9.985], [5.508, 2.968, 6.193], [10.363, 3.267, 16.426], [10.183, 0.298, 5.727], [0.75, 9.684, 6.29], [4.953, 0.424, 5.658], [7.714, 7.027, 9.588], [9.308, 1.839, 7.675], [3.157, 5.118, 11.167], [9.697, 0.164, 9.835], [4.346, 6.061, 11.518], [0.666, 5.363, 5.218], [6.073, 1.426, 6.34], [3.725, 6.947, 6.523], [9.153, 5.271, 6.492], [5.13, 4.514, 8.331], [2.503, 4.987, 9.65], [10.08, 3.139, 11.497], [10.303, 4.247, 6.033], [4.221, 5.457, 6.066], [10.104, 3.342, 9.875], [0.739, 0.133, 9.25], [7.556, 10.482, 11.566], [6.293, 4.632, 9.445], [3.804, 10.355, 7.925], [9.173, 1.852, 11.828], [2.442, 7.147, 5.587], [4.506, 8.368, 6.286], [0.769, 9.697, 7.923], [0.193, 8.203, 5.824], [6.496, 9.356, 10.977], [5.862, 8.643, 12.256], [7.91, 7.113, 7.987], [4.909, 0.551, 8.875], [1.804, 8.34, 12.328], [7.689, 4.542, 8.558], [4.365, 1.808, 9.718], [3.37, 6.848, 8.12], [1.98, 0.238, 13.237], [8.96, 6.255, 10.272], [9.117, 0.327, 11.343], [0.878, 6.635, 24.344], [0.87, 2.633, 22.776], [0.878, 5.158, 22.96], [4.376, 1.381, 24.356], [4.185, 3.787, 19.083], [0.9, 2.557, 20.544], [2.628, 5.484, 24.776], [2.739, 5.244, 19.625], [4.976, 6.136, 14.596], [2.584, 1.419, 20.823], [6.126, 4.044, 23.25], [6.128, 0.233, 24.782], [0.874, 1.378, 24.356], [7.874, 10.411, 22.962], [1.657, 6.852, 18.818], [9.838, 6.568, 20.511], [4.667, 6.202, 19.627], [5.852, 5.03, 17.063], [7.805, 2.226, 20.671], [4.422, 2.407, 20.654], [7.876, 6.634, 24.346], [4.373, 7.882, 22.768], [0.876, 10.413, 22.954], [9.33, 4.945, 19.433], [2.625, 2.675, 24.73], [7.871, 2.634, 22.77], [0.843, 4.201, 19.227], [1.313, 7.978, 17.08], [6.129, 7.924, 24.724], [7.875, 1.382, 24.354], [4.377, 10.409, 22.967], [2.626, 4.042, 23.254], [6.08, 3.787, 21.029], [2.662, 9.075, 21.105], [4.594, 1.167, 18.939], [8.787, 0.321, 16.995], [6.126, 9.296, 23.252], [9.625, 9.299, 23.24], [7.99, 8.68, 16.571], [6.02, 4.779, 19.054], [1.42, 1.674, 18.416], [4.377, 6.629, 24.351], [2.62, 7.927, 24.721], [9.618, 2.678, 24.732], [7.872, 7.884, 22.761], [0.976, 7.836, 20.591], [9.06, 5.589, 17.561], [9.627, 5.489, 24.774], [4.375, 5.158, 22.961], [2.589, 6.558, 21.107], [9.626, 7.929, 24.711], [4.277, 7.839, 20.685], [4.373, 2.63, 22.771], [2.625, 9.295, 23.246], [9.986, 8.73, 17.132], [9.842, 1.293, 20.253], [4.478, 8.97, 19.035], [6.046, 1.235, 21.061], [8.035, 7.759, 20.628], [9.627, 0.234, 24.772], [6.126, 5.482, 24.774], [8.071, 8.688, 18.847], [7.466, 6.007, 19.836], [9.491, 10.179, 18.91], [2.622, 0.232, 24.775], [6.183, 8.721, 21.057], [7.876, 5.161, 22.959], [0.878, 7.883, 22.757], [6.123, 2.675, 24.725], [9.624, 4.046, 23.255], [7.669, 0.734, 19.271], [7.775, 3.508, 19.056], [7.656, 9.37, 14.649], [2.554, 9.952, 15.047], [0.987, 2.888, 12.238], [8.736, 8.079, 13.582], [4.535, 9.751, 15.029], [7.068, 1.434, 17.142], [6.014, 0.02, 13.912], [5.652, 6.702, 12.773], [9.593, 9.075, 21.049], [1.868, 8.101, 15.168], [1.885, 5.627, 12.117], [1.016, 5.95, 16.265], [8.862, 7.211, 15.325], [2.795, 0.049, 19.021], [2.689, 9.592, 17.073], [5.994, 10.23, 19.58], [2.154, 1.563, 15.461], [1.789, 3.116, 16.82], [3.789, 6.787, 16.745], [6.258, 7.564, 16.58], [10.094, 9.86, 12.28], [4.655, 8.837, 16.944], [6.591, 1.581, 15.147], [9.548, 3.713, 21.111], [2.774, 6.274, 15.022], [2.618, 3.88, 21.147], [9.695, 5.313, 15.714], [0.831, 9.281, 19.138], [7.714, 6.542, 12.677], [2.564, 2.484, 13.523]]}, "structure_after_r2SCAN": {"cell_angstrom": [10.5, 10.5, 30.0], "elements": "O Si O O O Si Si Si Si O O Si O O Si O O Si O O O Si O O O O O Si Si Si O O O O O Si O Si O Si O O O Si Si O O O Si Si O O Si O Si O O O O O O Si O O Si O O O O O O Si Hf O O Hf O Hf O Hf O O Hf O Hf O O O O O Hf Hf Hf O O Hf O O O Hf O Hf O Hf O O O O Hf Hf Hf Hf O Hf O O O Hf O O O O O Hf O Hf O O O O Hf O O O O Hf O O O O O Hf O O O Mg O Mg O Po Po Mg O O O O O Po O Mg O Po O O O Mg O O Mg O Po O O Po", "tags": "000101101000011110101101111000110100010111000001100111101000011001010111222211211122221111112221221122221111221112222112212122111112211121222211111111111111111111111111111111", "positions_angstrom": [[9.705, 2.914, 5.3], [5.353, 4.503, 6.71], [2.316, 9.972, 5.824], [6.107, 3.552, 10.606], [0.91, 6.389, 7.64], [8.987, 5.992, 11.845], [5.414, 6.467, 16.105], [0.956, 6.766, 6.041], [1.234, 7.035, 11.652], [6.154, 0.969, 7.906], [7.594, 1.298, 5.738], [10.492, 2.656, 8.45], [0.578, 3.699, 7.354], [7.604, 8.515, 10.12], [4.837, 2.6, 11.059], [1.331, 7.188, 10.036], [1.634, 10.228, 10.528], [9.18, 1.547, 6.076], [5.44, 9.972, 9.943], [6.654, 5.392, 6.331], [3.58, 3.589, 11.477], [1.312, 9.863, 12.085], [1.204, 1.643, 8.828], [10.24, 6.955, 12.352], [6.455, 10.263, 17.107], [5.008, 1.722, 12.364], [9.309, 4.447, 12.132], [7.882, 5.614, 7.336], [3.874, 9.891, 6.361], [2.011, 6.292, 8.826], [2.465, 4.255, 14.651], [6.434, 6.168, 9.99], [5.508, 2.968, 6.193], [10.37, 3.413, 16.282], [10.183, 0.298, 5.727], [0.75, 9.684, 6.29], [4.953, 0.424, 5.658], [7.745, 7.038, 9.586], [9.308, 1.839, 7.675], [3.185, 5.14, 11.134], [9.71, 0.187, 9.819], [4.381, 6.084, 11.448], [0.666, 5.363, 5.218], [6.073, 1.426, 6.34], [3.725, 6.947, 6.523], [9.153, 5.271, 6.492], [5.13, 4.514, 8.331], [2.497, 4.98, 9.636], [10.095, 3.172, 11.503], [10.303, 4.247, 6.033], [4.221, 5.457, 6.066], [10.104, 3.344, 9.874], [0.748, 0.136, 9.239], [7.584, 10.523, 11.501], [6.301, 4.644, 9.439], [3.804, 10.355, 7.925], [9.227, 1.858, 11.856], [2.442, 7.147, 5.587], [4.506, 8.368, 6.286], [0.769, 9.697, 7.923], [0.193, 8.203, 5.824], [6.526, 9.377, 10.95], [5.904, 8.697, 12.24], [7.91, 7.113, 7.987], [4.909, 0.551, 8.875], [1.853, 8.361, 12.292], [7.689, 4.542, 8.558], [4.365, 1.81, 9.714], [3.37, 6.848, 8.12], [1.996, 0.293, 13.172], [9.006, 6.284, 10.253], [9.151, 0.351, 11.326], [1.038, 6.866, 24.193], [1.03, 2.864, 22.625], [1.038, 5.389, 22.81], [4.536, 1.612, 24.206], [4.33, 4.005, 18.928], [1.041, 2.76, 20.419], [2.788, 5.715, 24.626], [2.906, 5.469, 19.487], [5.076, 6.264, 14.516], [2.723, 1.635, 20.64], [6.286, 4.275, 23.099], [6.288, 0.464, 24.632], [1.034, 1.609, 24.205], [8.034, 10.642, 22.811], [1.78, 7.046, 18.693], [9.994, 6.798, 20.372], [4.836, 6.413, 19.512], [6.061, 5.218, 16.941], [7.957, 2.442, 20.54], [4.567, 2.612, 20.495], [8.036, 6.865, 24.196], [4.533, 8.113, 22.618], [1.036, 10.644, 22.804], [9.481, 5.174, 19.307], [2.785, 2.906, 24.58], [8.031, 2.865, 22.62], [1.004, 4.379, 19.051], [1.459, 8.122, 16.93], [6.289, 8.155, 24.573], [8.035, 1.614, 24.204], [4.537, 10.64, 22.817], [2.786, 4.273, 23.104], [6.226, 4.003, 20.873], [2.834, 9.322, 20.932], [4.74, 1.378, 18.79], [8.936, 0.538, 16.848], [6.286, 9.527, 23.101], [9.785, 9.53, 23.09], [8.166, 8.871, 16.454], [6.186, 4.993, 18.938], [1.329, 1.776, 18.297], [4.537, 6.86, 24.201], [2.78, 8.158, 24.571], [9.778, 2.909, 24.582], [8.032, 8.115, 22.611], [1.12, 8.054, 20.457], [9.2, 5.817, 17.436], [9.787, 5.72, 24.624], [4.535, 5.389, 22.81], [2.75, 6.796, 20.963], [9.786, 8.16, 24.561], [4.448, 8.052, 20.55], [4.533, 2.861, 22.62], [2.785, 9.526, 23.096], [10.169, 8.947, 16.972], [9.957, 1.503, 20.219], [4.602, 9.185, 18.898], [6.2, 1.45, 20.917], [8.198, 7.997, 20.479], [9.787, 0.465, 24.621], [6.286, 5.714, 24.624], [8.267, 8.924, 18.698], [7.627, 6.236, 19.704], [9.681, 10.449, 18.775], [2.782, 0.463, 24.624], [6.344, 8.952, 20.895], [8.036, 5.392, 22.808], [1.038, 8.114, 22.607], [6.283, 2.906, 24.575], [9.784, 4.277, 23.105], [7.834, 0.972, 19.111], [7.944, 3.726, 18.924], [7.788, 9.562, 14.541], [2.644, 10.071, 14.954], [1.001, 2.983, 12.249], [8.805, 8.231, 13.464], [4.626, 10.0, 14.953], [7.213, 1.621, 17.009], [6.124, 0.187, 13.837], [5.698, 6.762, 12.702], [9.754, 9.301, 20.906], [2.025, 8.192, 15.034], [1.939, 5.655, 12.1], [1.135, 6.074, 16.162], [9.033, 7.403, 15.202], [2.943, 0.189, 18.912], [2.814, 9.722, 16.961], [6.149, 10.462, 19.42], [2.101, 1.664, 15.385], [1.744, 3.188, 16.79], [3.936, 6.919, 16.678], [6.396, 7.759, 16.431], [10.111, 9.846, 12.249], [4.794, 9.035, 16.812], [6.684, 1.764, 15.026], [9.712, 3.95, 20.964], [2.918, 6.344, 14.948], [2.761, 4.11, 20.994], [9.804, 5.505, 15.596], [0.997, 9.51, 19.029], [7.762, 6.628, 12.637], [2.591, 2.582, 13.514]]}, "run_times": ["melt and quench of 2 cells with the learned potential PET-MAD, 64 runs (174 atoms): 2,159 to 5,844 s each on 4 vCPUs (AMD EPYC, Intel Xeon).", "r²SCAN relaxation, 128 runs (174 atoms): 508 to 2,954 s each on 16 vCPUs (AMD EPYC, Intel Xeon).", "HSE06 single point, 4 runs (174 atoms): 959 to 1,443 s each on 16 vCPUs (AMD EPYC)."]}